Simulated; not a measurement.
{"step": "Ru(dmbd)(CO)3* → Ru(CO)3* + dmbd*", "covered_by": "H*, 16 in the cell, or 10.1 a nm²", "abbreviations": {"dmbd": "2,3-dimethylbutadiene, C6H10"}, "face": "Ru(0001)", "about": "Part of a network of reactions for the thermal atomic layer deposition of Ru on itself. The slab was cut from the crystal at rev-vdW-DF2's lattice (a = 2.711, c = 4.276 Å), and is 6.4 Å thick, with its lowest 50% of atoms held. In rev-vdW-DF2's tests of this slab with Cl, CO and an adatom, a finer k-mesh than the energies' moved an energy of adsorption by up to 0.01 eV (0.5%), a wider cell (where the site was the same) by 0.01 eV (0.6%), and more held layers by 0.07 eV (3.3%), where the percentages are of those energies' mean size.", "method": "Plane-wave PAW DFT in our DFT code. rev-vdW-DF2 made the structures and vibrations, from starts that learned potentials proposed, and r²SCAN+rVV10, optB88-vdW and RPBE are single points on those structures. optB88-vdW is close kin to rev-vdW-DF2, so their agreement shows little. RPBE has no dispersion, so it binds large fragments too weakly, to the slab and to each other. A star marks what is adsorbed. Energies are electronic, with no zero-point energy unless they say so. PET-MAD ran with D3 dispersion. The slab is Ru100, with its lowest 50 atoms held, in a cell of 1.59 nm² by 25 Å, with a dipole correction. Its k-mesh is 2×2 shifted for structures and 3×3 shifted for energies, which are extrapolated from a Gaussian smearing of 0.2 eV. Each energy had a search for lower electronic states. rev-vdW-DF2's also tested for a magnet, and the other methods have spin only where it found one. In a bond or a structure the slab's atoms are marked (s) and the layer's (l), and z is from the slab's highest atom under the layer alone. Atoms count as bonded within 1.22 times the sum of their covalent radii plus 0.1 Å, and hollows of different stacking aren't told apart. Wavenumbers are with the slab held still, so by the reduced mass the stretch of a bond to one of its atoms is too low, by up to about half where that atom is much the lighter. The layer is held still too, so the stretch of a heavy atom's bond to one of its light atoms can be several times too low. The layer's copies are spectators, and whatever the equation names is added to them. Every structure has that same count, which stay whole on the slab but are arranged anew, and its energy is taken against the layer alone, as its own search arranged it, which needn't be the lowest way. What is added can squeeze the spectators into the rest of a small cell, which can cost more than on a wide face at this coverage. Only a metal atom that is added, bare or in a complex, may bond to spectators, and not if one of its ligands is their like. Any other bond to one counts as another species, and so as another step. Whether such a layer would form, or last at a process's temperature, isn't tested here. Each reactant and product is at its lowest found, in a cell of its own with the whole layer. But Ru(dmbd)(CO)3* was sought by landing the free molecule, so a lower form may lie behind a barrier. A path may pass through such a form, and the values still count from the given one.", "the_layer_alone_in_rev-vdW-DF2": {"copies_by_their_bonds": {"H to 3 Ru": 16}}, "search": "The learned potential PET-MAD began 32 scans, tried tops in 96 further arrangements of the spectators, and refined the lowest. DFT tried 2 of its lowest paths, and a lower one may exist. Moves between sites, of the spectators too, are taken to be faster than the step.", "known_errors": ["Against 15 barriers of small molecules on Ru, Rh, Ir and NiAl, derived from measurements (three are those of functionals that match molecular beams, one of them RPBE), the mean absolute error was 0.41 eV (46% of the mean size) in rev-vdW-DF2, 0.50 (55%) in r²SCAN+rVV10, 0.35 (39%) in optB88-vdW and 0.16 (18%) in RPBE. On average rev-vdW-DF2 put the 7 from the gas 0.56 eV (77%) too low, the 5 splittings on the surface 0.29 eV (31%) too low and the 3 recombinations 0.28 eV (22%) too high. In rev-vdW-DF2, 29 differences between them of over 0.2 eV (0.87 on average) were 58% off, and 86% had the right sign. So rev-vdW-DF2 missed our pass mark (0.2 eV and 25%, with differences under 50% off and 85% right in sign). RPBE met it. Trends between faces are barely tested. No measured case had a halogen, a precursor or a large ligand, or was on Mo or a silicide.", "In all 26 whole reactions that were checked against tabulated enthalpies (of metal halides, carbonyls and RuO₄), all four methods put the way from the gaseous precursor to the film too far uphill, by a mean 1.6 to 1.9 eV a molecule (47% to 57% of the mean size). Their spread doesn't show this error, and how it's shared among the steps is unknown.", "That check is of clean faces. Among spectators only two values were checked, water's binding among O on Ru and CO's barrier to burning among O on Rh (with 0.44 of a layer, against the measured 0.5), and the mean absolute error was 0.18 eV (20% of the mean size) in rev-vdW-DF2, 0.33 (37%) in r²SCAN+rVV10, 0.18 (21%) in optB88-vdW and 0.27 (30%) in RPBE. These are too few for a pass.", "A lower arrangement may exist. A fragment that is no step's reactant has seldom had such a start.", "It found one for 1 of the 2 that had none.", "In 14 random cases with no spin in the narrower cells, VASP's r²SCAN+rVV10 gave the saddles' heights over their two ends within 0.008 eV of this program's on average (1.0% of their mean size), and 0.04 eV at worst."], "outcome": "On the lowest proposed path DFT couldn't converge this step's saddle, so the barrier is only an estimate, which may be too high or too low. The top is no stationary point: DFT relaxed it with its reacting coordinates held where PET-MAD's path was highest, and with springs on any other bond within the adsorbate that was about to part. ", "entrance": "PET-MAD pressed the molecule through the layer onto the slab and lifted it off in several ways, and DFT relaxed only the highest point of the lowest one or two, with the height of its centre held and springs that keep its bonds from stretching far, which can raise it. A point whose layer then moved by over 0.8 Å is passed over, so the easiest way in may be lower. It lay 2.0 Å from the slab, and at -0.76 eV against the free molecule in rev-vdW-DF2. So no clear barrier over the gas was seen, but the potential may hide one further in. In rev-vdW-DF2 it takes 1.0 eV/Å to hold it there, so it's on a steep slope, and the top lies elsewhere. The layer moved by up to 0.4 Å in that relaxation, so a point further in may lie higher.", "in_rev-vdW-DF2": {"apart": {"Ru(dmbd)(CO)3*": "Ru to 3 Ru; C to 1 Ru (×3); C to 3 Ru"}, "at_the_top": {"bonds_to_the_slab_Å": {"Ru1–Ru(s)": [2.51, 2.67, 2.69], "C18–Ru(s)": [2.03, 2.09, 2.14], "C20–Ru(s)": [2.08], "C22–Ru(s)": [2.0]}, "own_bonds_Å": {"C2–C5": 1.36, "C5–C6": 1.5, "C5–C10": 1.47, "C10–C11": 1.35, "C10–C14": 1.5, "Ru1–O19": 2.17, "C18–O19": 1.26, "Ru1–C20": 1.96, "C20–O21": 1.19, "Ru1–C22": 2.03, "C22–O23": 1.19}, "bader_charge_e": -0.79, "bader_charges_e": {"Ru1": 0.57, "C2": -0.1, "C5": 0.0, "C6": 0.02, "C10": -0.0, "C11": -0.05, "C14": 0.02, "C18": 0.39, "O19": -1.08, "C20": 0.7, "O21": -1.1, "C22": 0.73, "O23": -1.08}, "work_function_eV": {"the_layer_alone": 5.28, "with_it": 5.16}, "wavenumbers_cm-1": "39i 32 49 62 69 76 89 97 104 111 124 187 193 203 206 210 267 282 310 322 329 366 376 397 405 414 420 446 463 468 483 495 541 639 731 756 834 903 911 963 989 1005 1012 1019 1175 1328 1353 1360 1369 1371 1388 1414 1423 1431 1452 1565 1605 1741 1773 2882 2938 2941 2967 2992 3026 3029 3061 3139 3143", "to_the_nearest_spectators_Å": ["H7–H(l) 2.15", "H16–H(l) 2.45", "C11–H(l) 2.82"]}}, "notes": ["The clean face's top is no saddle."], "doubts": ["Some of these results are doubtful; see the notes after them."], "notes_on_the_results": {"doubts": ["Ru(dmbd)(CO)3* has a ligand that touches its Ru only by another atom than the usual C, which is 2.68 Å away.", "Ru(dmbd)(CO)3* on the clean face has a ligand that touches its Ru only by another atom than the usual C, which is 2.70 Å away.", "In rev-vdW-DF2 1 of 4 starts of Ru(dmbd)(CO)3* on the clean face didn't stay as they were. The lowest of those became Ru(dmbd)(CO)2* + CO*, 0.15 eV above the given state, which may be short-lived.", "Another path has a saddle in rev-vdW-DF2, at +0.74 eV from this top."]}, "run_times": ["a search for a fragment's layers with the learned potential PET-MAD (138 atoms): 2,236 s on 16 vCPUs (AMD EPYC).", "anneals by molecular dynamics, and relaxations with a learned potential, and not DFT (116 atoms): 110 s on one shared H100.", "relaxations with a learned potential, and not DFT (116 atoms): 1 s on one shared H100.", "rev-vdW-DF2 relaxation of a slab in our DFT code, 5 runs (116 atoms): 65 to 98 s each on 16 vCPUs (AMD EPYC).", "rev-vdW-DF2 single point on a slab in our DFT code, with a search for lower electronic states, 4 runs (116 to 139 atoms): 39 to 1,148 s each on 16 vCPUs (AMD EPYC).", "a search for a fragment's poses with the learned potential PET-MAD (123 atoms): 978 s on 16 vCPUs (AMD EPYC).", "a search for a step's saddles with the learned potential PET-MAD, 3 runs (123 to 139 atoms): 2,233 to 5,069 s each on 16 vCPUs (AMD EPYC).", "a search for a fragment's poses among spectators with the learned potential PET-MAD (139 atoms): 1,058 s on 16 vCPUs (AMD EPYC).", "rev-vdW-DF2 search for a saddle and its ends in our DFT code, with the learned potential PET-MAD choosing the steps (139 atoms): 8,070 s on 16 vCPUs (AMD EPYC).", "r²SCAN+rVV10 single point on a slab in our DFT code, with a search for lower electronic states, 2 runs (116 to 139 atoms): 365 to 545 s each on 16 vCPUs (AMD EPYC).", "optB88-vdW single point on a slab in our DFT code, with a search for lower electronic states, 2 runs (116 to 139 atoms): 90 to 156 s each on 16 vCPUs (AMD EPYC).", "RPBE single point on a slab in our DFT code, with a search for lower electronic states, 2 runs (116 to 139 atoms): 61 to 95 s each on 16 vCPUs (AMD EPYC).", "rev-vdW-DF2 force constants of an adsorbate by finite differences in our DFT code, 4 runs (139 atoms): 1,550 to 2,193 s each on 16 vCPUs (AMD EPYC, Intel Xeon)."]}